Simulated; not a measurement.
{"property": "the formation energy and dipole of a step, from a vicinal face", "crystal": "MoSi₂, in the C11b structure", "terrace": "(110)", "step": "the step along [1-11]", "vicinal_face": "(2 1 -1)", "PBEsol_sizes_ang": {"terraces' width": 5.86, "step's period": 4.52, "step's height": 2.26}, "series": ["The step along [1-11] on MoSi₂(110), by the terraces' width", "The step along [1-11] between (110) terraces, on the (2 1 -1) faces of C11b crystals, by the crystal"], "method": "Plane-wave PAW DFT in VASP 6.6.1, in r²SCAN+rVV10, PBEsol, RPBE and LDA, with the datasets Si and Mo_pv (made for PBE), a cutoff of 400 eV and 0.3 eV of first-order Methfessel–Paxton smearing, from which the energies are extrapolated to none. In rVV10, b is 11.95. PBEsol relaxed the atoms, keeping their symmetry, until no force passed 0.010 eV/Å, with rough real-space projectors and 28 k-points in the whole zone. Each method's energy is a single point on that structure, stretched to the method's own bulk lattice, on 136 k-points in PBEsol and as dense a mesh in the others. Each slab's energy includes a small correction for the truncation of its Ewald sum. The runs have no spin. There is no spin–orbit, zero-point or thermal term. No reconstruction was tried, though some real faces and edges have one.", "definitions": "A vicinal face is a regular staircase of terraces and steps, each one layer high. The step's energy is the face's energy less that of its terraces, for each period or length of step, so it includes the steps' interaction at this spacing. The terraces' part is read from a straight line through the energies of relaxed flat slabs of 4 to 12 layers, whose single points have 625 k-points, at as many Mo atoms for the area projected on the terrace. That fit, and the mean that gives the terrace's work function, weight the thicker slabs more. The edge can end at different rows of atoms, and 3 such endings are given, from the lowest in PBEsol up. No edge with partly filled rows or swapped atoms was tried. An edge with more or less Si has an energy that depends on the chemical potentials. It's given midway between the limits that the pure elements set at 0 K, and at each limit, though other compounds may narrow that range. The dipole is the fall in the work function from the flat terrace's, times the face's area for each period of step and the vacuum's permittivity, and is positive with its positive end outward. Each slab was cut from the bulk crystal with a centre of inversion, so that its two faces are alike, and no atom is held. Lengths are in Å, and atoms are listed from the outermost in. Neighbours are those within 3.13 Å as cut. An atom's move and the mean change in its distances to them are from the slab as cut. Its d centre is the mean energy of its filled d states, relative to the Fermi level.", "known_errors": "This method missed our check against 13 measured step energies, some of which are free energies at high temperature. r²SCAN+rVV10's median error was 17% (PBEsol 11%, LDA 14%, RPBE 41%), within our mark of 20%, but only 61% of clearly different pairs came in the right order, where we asked for 80%. Its eight values on Cu, Ag, Pt and Pb were all within 20%, and two on TiN(100) within 31%. On Nb(110) it was five times the measured value, whose surface probably held oxygen. Its dipoles were 28% under the measured one on Cu(111), and 76% under on Pt(111). In PBEsol tests, steps' energies on Cu(111), Cu(100), Ru(0001), Mo(110) and Ir(111) stayed within ±1.5% in slabs 16 to 24 Å thick. Al's were up to 17% higher at 18 Å than at 24 Å with a denser k-mesh and wider smearing, and their dipoles were up to 3.5 times as large, or of the other sign. From 24 to 36 Å, four of Al's then stayed within ±3%, though their dipoles still moved by 10 to 28%. One on Ir(110) varied by ±9% from 18 to 30 Å, one on Pb(100) by ±10% from 18 to 24 Å, and one on Pb(111) by ±13% from 18 to 36 Å. On wide terraces of Cu and Ag, a k-mesh 1.7 times as dense each way moved them by 1 to 3%. Relaxing in each method moved those on Cu, Ru, Mo and TiN(100) by at most 0.5%. None of 13 steps found a lower structure when shaken in a cell twice as long.", "endings": [{"ending": "the first, in which the atom with fewest neighbours is Si, with 5, and each period has no excess of either element", "step_energy_meV_per_period": {"r²SCAN+rVV10": 519, "PBEsol": 562, "RPBE": 405, "LDA": 569}, "step_energy_meV_per_ang": {"r²SCAN+rVV10": 115.0, "PBEsol": 124.4, "RPBE": 88.8, "LDA": 126.5}, "agreement": "The methods agree on its sign, and their range is 32% of their mean.", "changes_in_PBEsol's_energy_per_period_in_numerical_checks": {"a slab about 13 Å thick in place of 18": "+7 meV (1%)", "a k-mesh about 1.25 times as coarse each way": "+0 meV (0%)", "the two flat slabs of the nearest thicknesses in place of the line through all": "-4 meV (1%)"}, "trial_with_spin": "In r²SCAN+rVV10, on the relaxation's k-mesh and begun with 1 μB on each transition-metal atom, the thinner slab kept no moment over 0.05 μB.", "vicinal_face's_surface_energy_J_per_m2": {"r²SCAN+rVV10": 2.694, "PBEsol": 2.597, "RPBE": 2.108, "LDA": 2.661}, "vicinal_face's_work_function_eV": {"r²SCAN+rVV10": 4.57, "PBEsol": 4.52, "RPBE": 4.36, "LDA": 4.69}, "step_dipole_debye_per_period": {"r²SCAN+rVV10": -0.292, "PBEsol": -0.209, "RPBE": -0.254, "LDA": -0.194}, "change_in_PBEsol's_dipole_on_the_thinner_slab": "-0.001 debye (1%)", "in_PBEsol": {"missing_neighbours_per_period_beyond_the_terraces'": 4.0, "fall_in_the_step's_energy_by_relaxation_meV_per_period": 110, "slab": {"face": "(2 1 -1)", "atoms": {"Si": 24, "Mo": 12}, "thickness_in_the_terrace's_layers": 8.0, "cell_ang": [[4.515, 0.0, 0.0], [-1.133, 6.282, 0.0], [0.0, 0.0, 28.4]], "upper_face's_atoms_that_lack_neighbours": ["Si at -0.04 2.29 22.26; 5 neighbours; moved by -0.04 -0.15 -0.12; bonds -2.9%", "Mo at 2.20 1.23 21.79; 7 neighbours; moved by -0.06 +0.01 -0.13; bonds -2.3%; d centre -2.24 eV", "Si at 4.51 -0.04 21.41; 8 neighbours; moved by +0.00 -0.04 -0.05; bonds -1.2%", "Si at 1.09 5.11 20.97; 8 neighbours; moved by -0.04 +0.04 -0.02; bonds -0.5%", "Mo at 3.39 3.84 20.49; 9 neighbours; moved by +0.01 -0.01 -0.03; bonds -0.5%; d centre -2.59 eV"]}}}, {"ending": "the second, in which the atom with fewest neighbours is Si, with 5, and each period has 1 more Si atom than the crystal and its terraces would have", "step_energy_meV_per_period": {"r²SCAN+rVV10": 934, "PBEsol": 824, "RPBE": 765, "LDA": 831}, "step_energy_meV_per_ang": {"r²SCAN+rVV10": 206.8, "PBEsol": 182.4, "RPBE": 167.8, "LDA": 184.6}, "agreement": "The methods agree on its sign, and their range is 20% of their mean.", "step_energy_at_the_Mo-rich_limit_meV_per_period": {"r²SCAN+rVV10": 1301, "PBEsol": 1276, "RPBE": 1115, "LDA": 1267}, "step_energy_at_the_Si-rich_limit_meV_per_period": {"r²SCAN+rVV10": 566, "PBEsol": 371, "RPBE": 416, "LDA": 395}, "changes_in_PBEsol's_energy_per_period_in_numerical_checks": {"a slab about 13 Å thick in place of 18": "+13 meV (2%)", "a k-mesh about 1.25 times as coarse each way": "+0 meV (0%)", "the two flat slabs of the nearest thicknesses in place of the line through all": "-4 meV (0%)"}, "trial_with_spin": "In r²SCAN+rVV10, on the relaxation's k-mesh and begun with 1 μB on each transition-metal atom, the thinner slab kept no moment over 0.05 μB.", "vicinal_face's_surface_energy_J_per_m2": {"r²SCAN+rVV10": 2.928, "PBEsol": 2.745, "RPBE": 2.308, "LDA": 2.81}, "vicinal_face's_work_function_eV": {"r²SCAN+rVV10": 5.14, "PBEsol": 5.03, "RPBE": 4.9, "LDA": 5.18}, "step_dipole_debye_per_period": {"r²SCAN+rVV10": -0.723, "PBEsol": -0.598, "RPBE": -0.671, "LDA": -0.565}, "change_in_PBEsol's_dipole_on_the_thinner_slab": "+0.001 debye (0%)", "in_PBEsol": {"missing_neighbours_per_period_beyond_the_terraces'": 4.0, "fall_in_the_step's_energy_by_relaxation_meV_per_period": 91, "slab": {"face": "(2 1 -1)", "atoms": {"Si": 24, "Mo": 11}, "thickness_in_the_terrace's_layers": 7.3, "cell_ang": [[4.515, 0.0, 0.0], [-1.133, 6.282, 0.0], [0.0, 0.0, 27.9]], "upper_face's_atoms_that_lack_neighbours": ["Si at 1.24 1.74 22.00; 5 neighbours; moved by +0.12 -0.09 +0.10; bonds +1.0%", "Si at 3.35 0.63 21.39; 7 neighbours; moved by -0.03 +0.02 -0.05; bonds -0.3%", "Mo at -0.03 5.69 20.84; 8 neighbours; moved by -0.02 +0.02 -0.13; bonds -1.4%; d centre -2.38 eV", "Si at 2.26 4.46 20.45; 8 neighbours; moved by +0.00 +0.00 -0.05; bonds -0.6%", "Si at -0.02 3.26 20.17; 9 neighbours; moved by -0.02 +0.02 +0.13; bonds +1.3%"]}}}, {"ending": "the third, in which the atom with fewest neighbours is Mo, with 5, and each period has 1 fewer Si atom than the crystal and its terraces would have", "step_energy_meV_per_period": {"r²SCAN+rVV10": 1604, "PBEsol": 1702, "RPBE": 1372, "LDA": 1747}, "step_energy_meV_per_ang": {"r²SCAN+rVV10": 355.3, "PBEsol": 377.0, "RPBE": 300.7, "LDA": 388.3}, "agreement": "The methods agree on its sign, and their range is 23% of their mean.", "step_energy_at_the_Mo-rich_limit_meV_per_period": {"r²SCAN+rVV10": 1237, "PBEsol": 1250, "RPBE": 1022, "LDA": 1311}, "step_energy_at_the_Si-rich_limit_meV_per_period": {"r²SCAN+rVV10": 1971, "PBEsol": 2155, "RPBE": 1721, "LDA": 2183}, "changes_in_PBEsol's_energy_per_period_in_numerical_checks": {"a slab about 13 Å thick in place of 18": "+21 meV (1%)", "a k-mesh about 1.25 times as coarse each way": "+0 meV (0%)", "the two flat slabs of the nearest thicknesses in place of the line through all": "-2 meV (0%)"}, "trial_with_spin": "In r²SCAN+rVV10, on the relaxation's k-mesh and begun with 1 μB on each transition-metal atom, the thinner slab kept no moment over 0.05 μB.", "vicinal_face's_surface_energy_J_per_m2": {"r²SCAN+rVV10": 3.306, "PBEsol": 3.241, "RPBE": 2.643, "LDA": 3.331}, "vicinal_face's_work_function_eV": {"r²SCAN+rVV10": 3.72, "PBEsol": 3.75, "RPBE": 3.53, "LDA": 3.97}, "step_dipole_debye_per_period": {"r²SCAN+rVV10": 0.344, "PBEsol": 0.369, "RPBE": 0.38, "LDA": 0.341}, "change_in_PBEsol's_dipole_on_the_thinner_slab": "-0.021 debye (6%)", "in_PBEsol": {"missing_neighbours_per_period_beyond_the_terraces'": 4.0, "fall_in_the_step's_energy_by_relaxation_meV_per_period": 187, "slab": {"face": "(2 1 -1)", "atoms": {"Mo": 13, "Si": 24}, "thickness_in_the_terrace's_layers": 8.7, "cell_ang": [[4.515, 0.0, 0.0], [-1.133, 6.282, 0.0], [0.0, 0.0, 28.8]], "upper_face's_atoms_that_lack_neighbours": ["Mo at 3.37 3.01 22.66; 5 neighbours; moved by -0.02 -0.03 -0.16; bonds -3.8%; d centre -1.91 eV", "Si at 1.12 1.87 22.30; 7 neighbours; moved by -0.01 +0.05 -0.06; bonds -0.8%", "Si at 3.37 0.64 21.84; 8 neighbours; moved by -0.01 +0.03 -0.04; bonds -0.6%", "Mo at -0.01 5.70 21.35; 8 neighbours; moved by +0.00 +0.03 -0.07; bonds -0.8%; d centre -2.29 eV", "Si at 2.22 4.46 21.03; 9 neighbours; moved by -0.03 +0.00 +0.08; bonds +0.0%"]}}}], "terrace's_surface_energy_J_per_m2": {"r²SCAN+rVV10": 2.573, "PBEsol": 2.443, "RPBE": 2.019, "LDA": 2.504}, "terrace's_work_function_eV": {"r²SCAN+rVV10": 4.18, "PBEsol": 4.24, "RPBE": 4.02, "LDA": 4.43}, "crystal's_formation_energy_eV_per_formula_unit": {"r²SCAN+rVV10": -1.47, "PBEsol": -1.81, "RPBE": -1.4, "LDA": -1.74}, "bulk_lattices_ang": {"r²SCAN+rVV10": {"a": 3.199, "c": 7.813}, "PBEsol": {"a": 3.191, "c": 7.822}, "RPBE": {"a": 3.229, "c": 7.898}, "LDA": {"a": 3.18, "c": 7.794}}, "run_times": ["r²SCAN+rVV10 fit of a bulk lattice, in VASP, 3 runs (1 to 3 atoms): 108 to 1,175 s each on 16 vCPUs (AMD EPYC, Intel Xeon).", "PBEsol fit of a bulk lattice, in VASP, 3 runs (1 to 3 atoms): 34 to 464 s each on 16 vCPUs (AMD EPYC).", "RPBE fit of a bulk lattice, in VASP, 3 runs (1 to 3 atoms): 27 to 415 s each on 16 vCPUs (AMD EPYC, Intel Xeon).", "LDA fit of a bulk lattice, in VASP, 3 runs (1 to 3 atoms): 26 to 745 s each on 16 vCPUs (AMD EPYC, Intel Xeon).", "PBEsol relaxation of a slab, in VASP, 5 runs (33 to 37 atoms): 259 to 4,768 s each on 32 vCPUs (AMD EPYC).", "r²SCAN+rVV10 single point of a slab, in VASP, 6 runs (33 to 37 atoms): 1,625 to 8,901 s each on 32 vCPUs (AMD EPYC, Intel Xeon).", "PBEsol relaxation of a slab, in VASP, 10 runs (12 to 30 atoms): 307 to 1,913 s each on 16 vCPUs (AMD EPYC, Intel Xeon).", "r²SCAN+rVV10 single point of a slab, in VASP, 10 runs (12 to 30 atoms): 317 to 4,265 s each on 16 vCPUs (AMD EPYC, Intel Xeon).", "PBEsol single point of a slab, in VASP, 8 runs (33 to 37 atoms): 481 to 1,572 s each on 32 vCPUs (AMD EPYC, Intel Xeon).", "PBEsol single point of a slab, in VASP, 10 runs (12 to 30 atoms): 276 to 1,912 s each on 16 vCPUs (AMD EPYC).", "RPBE single point of a slab, in VASP, 5 runs (33 to 37 atoms): 646 to 1,931 s each on 32 vCPUs (AMD EPYC, Intel Xeon).", "RPBE single point of a slab, in VASP, 7 runs (12 to 30 atoms): 281 to 1,930 s each on 16 vCPUs (AMD EPYC).", "LDA single point of a slab, in VASP, 5 runs (33 to 37 atoms): 523 to 2,126 s each on 32 vCPUs (AMD EPYC, Intel Xeon).", "LDA single point of a slab, in VASP, 7 runs (12 to 30 atoms): 268 to 1,947 s each on 16 vCPUs (AMD EPYC)."]}